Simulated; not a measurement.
{"formula": "TaNb3Ni2", "space_group": "Fmm2", "property": "Bader charges", "method": {"name": "r²SCAN, with Bader's analysis of the density", "program": "our DFT code", "known_error": "In our tests on over 100 crystals, our DFT code's and VASP's mean charges of an element differed by 0.01 e in the median, and by about 0.3 e at most, in perchlorates, where our DFT code's match a calculation with all the electrons."}, "notes": ["A Bader charge is not an oxidation state: in a salt it's usually smaller, and in an alloy it also counts how the atoms share the space.", "Our own script averages the atoms' charges, and gives any maximum of the density on a bond between two like atoms of a non-metal or metalloid to those atoms.", "Electrons between the atoms, as in an electride, count as an atom's unless the density has a maximum there.", "The values leave out spin–orbit coupling."], "values": {"mean_charges_e": {"Ta": 0.51, "Nb": 0.63, "Ni": -1.2}, "mean_basin_volumes_Å3": {"Ta": 17.1, "Nb": 15.9, "Ni": 14.3}}, "structure": {"cell": {"a": 4.855, "b": 8.721, "c": 8.816}, "sites": [["Ta", "4a", 0, 0, 0], ["Nb", "4a", 0, 0, 0.3176], ["Nb", "8c", 0, 0.158, 0.6598], ["Ni", "8b", 0.25, 0.25, 0.4097]], "relaxed_in": "r²SCAN", "starting_structure": "a calculated one, made by putting other elements into a structure from the Materials Project or the Crystallography Open Database and relaxing it with the learned potential PET-OMat"}, "ground_state": {"method": "r²SCAN", "program": "our DFT code", "energy_above_hull_meV_per_atom": 1, "magnetic_order": "none"}, "run_times": {"this_property": ["Our DFT code, r²SCAN single point with Bader charges (6 atoms, 10×10×10 k-mesh): 42 s on 4 vCPUs (AMD EPYC)."]}}